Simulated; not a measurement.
{"formula": "MnTiS3", "space_group": "R-3", "property": "orbital make-up of the electronic states", "method": {"name": "r²SCAN, with Löwdin's projections of the states", "program": "our DFT code", "known_error": "In our tests on 61 crystals, our DFT code and VASP agreed within 0.05 eV on a centre and 1 point on a share nine times in ten, but another choice of orbitals often changes a share by 10 to 60% of itself, and typically moves a centre by 0.1 eV, or by 0.3 for an early metal's d and 0.7 for a metal's p."}, "notes": ["Our DFT code projects the states on free atoms' orbitals, made orthogonal by Löwdin's method, and our own script averages over energy, so counts and shares are approximate.", "A shell's centre is the mean energy of the middle 80% of its filled states, over all its element's atoms, and its marks are the means around their 10% and 90% points. Its count includes its share of the bonds, so a formally empty shell has one too.", "Energies are from the valence-band top, and states are counted down to −12 eV, or −17 for Ti 3d and S 3p. A shell may have gaps between its marks, so its centre is a mean and needn't be a level. Weight in a distant band can pull a mark far out, and the centre too.", "The shares of the highest filled and the lowest empty state are means over any states that are degenerate with them. Those within 0.3 eV can differ, since a flatter band nearby can outweigh that state.", "The rest of the states lies in shells that aren't named, such as most elements' outer s, or in no orbital, as between the atoms. Most metals' empty p shells aren't projected on, so their neighbours' counts and shares take in part of that weight.", "The remaining notes are on the crystal's structure and ground state.", "r²SCAN can choose the wrong magnetic order, or give one to a crystal that really has none."], "caution": "The crystal's structure or ground state is in some doubt; see the notes after the results.", "structure": {"cell": {"a": 6.135, "c": 17.016}, "sites": [["Mn", "6c", 0, 0, 0.153], ["Ti", "6c", 0, 0, 0.3417], ["S", "18f", -0.0126, 0.3104, 0.7482]], "relaxed_in": "r²SCAN", "starting_structure": "a calculated one from the Alexandria database"}, "values": {"filled_shells": {"Mn 3d": {"electrons_per_atom": 5.3, "centre_eV": -2.94, "lower_mark_eV": -4.5, "upper_mark_eV": -0.9}, "Ti 3d": {"electrons_per_atom": 2.6, "centre_eV": -3.05, "lower_mark_eV": null, "upper_mark_eV": -0.6}, "S 3p": {"electrons_per_atom": 4.8, "centre_eV": -3.1, "lower_mark_eV": -5.1, "upper_mark_eV": -0.9}}, "shares_within_0.3_eV_of_the_valence_band_top_percent": {"S 3p": 54, "Mn 3d": 27, "Ti 3d": 15, "the rest": 4}, "shares_within_0.3_eV_of_the_conduction_band_bottom_percent": {"Ti 3d": 73, "S 3p": 13, "Mn 3d": 8, "the rest": 6}, "shares_of_the_highest_filled_state_percent": {"S 3p": 56, "Mn 3d": 29, "Ti 3d": 11, "the rest": 4}, "shares_of_the_lowest_empty_state_percent": {"Ti 3d": 74, "S 3p": 14, "Mn 3d": 6, "the rest": 7}}, "ground_state": {"method": "r²SCAN", "program": "our DFT code", "energy_above_hull_meV_per_atom": 37, "magnetic_order": "antiferromagnetic"}, "notes_on_the_results": {"notes": ["Part of Ti 3d lies far down, among the s bands, which pull its lower mark down to −7.9 eV, so that isn't given as a value.", "The remaining notes are on the crystal's structure and ground state.", "Without a U, the gap in r²SCAN of a compound with moments on an open d shell can be several times too narrow."]}, "run_times": {"this_property": ["Our DFT code, r²SCAN single point with density of states (10 atoms, 6×6×6 k-mesh, 11×11×11 k-mesh for the density of states, spin-polarised): 55 s on 16 vCPUs (AMD EPYC)."]}}